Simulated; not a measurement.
{"formula": "C20H20Br4O8", "space_group": "P-1", "property": "effective masses", "method": {"name": "r²SCAN+rVV10 without spin–orbit coupling or phonons, as the bare bands' conductivity masses, averaged over each edge's carriers at 300 K", "program": "The DFT code and BoltzTraP2 26.3.1"}, "notes": ["A carrier's mass is the harmonic mean over directions.", "The distance to the next band is the least at one k-point, among the states within 0.1 eV of the edge.", "Values are capped at 50 mₑ. A heavier mass is only rough, and the interpolation's noise can make it far too light.", "Coordinates of k are in the reciprocal axes of the conventional cell."], "caution": "The crystal's structure or ground state is in some doubt; see the notes after the results.", "values": {"electron_mass_mₑ": 3.8, "electron_masses_by_direction_mₑ": {"at 15° from [1−10]": 1.5, "at 9° from [110]": 8.8, "normal to the ab plane": "over 50"}, "electron_density_of_states_mass_mₑ": 4.9, "effective_density_of_conduction_states_at_300_K_per_cm3": 2.8e+20, "conduction_bottom_at": "zone-boundary point k = (0, 0.5, −0.5)", "distance_to_the_next_conduction_band_eV": 2.33, "hole_mass_mₑ": 3.4, "hole_masses_by_direction_mₑ": {"at 19° from a": 1.3, "at 13° from [110]": 8.7, "normal to the ab plane": "over 50"}, "hole_density_of_states_mass_mₑ": 4.6, "effective_density_of_valence_states_at_300_K_per_cm3": 2.5e+20, "valence_top_at": "zone-boundary point k = (0, 0.5, −0.5)", "distance_to_the_next_valence_band_eV": 0.74}, "structure": {"cell": {"a": 6.841, "b": 7.637, "c": 11.868, "alpha": 100.77, "beta": 96.62, "gamma": 106.76}, "sites": [["C", "2i", 0.0179, 0.1215, 0.1969], ["C", "2i", 0.0993, 0.2595, 0.5086], ["C", "2i", 0.1055, 0.2261, 0.8871], ["C", "2i", 0.1494, 0.6361, 0.1601], ["C", "2i", 0.1441, 0.0452, 0.8824], ["C", "2i", 0.1681, 0.2725, 0.3935], ["C", "2i", 0.3165, 0.0243, 0.9432], ["C", "2i", 0.3522, 0.8445, 0.9232], ["C", "2i", 0.3702, 0.6914, 0.2185], ["C", "2i", 0.4737, 0.1787, 0.0249], ["H", "2i", 0.0645, 0.7552, 0.4967], ["H", "2i", 0.0433, 0.5562, 0.2076], ["H", "2i", 0.133, 0.5503, 0.0727], ["H", "2i", 0.1376, 0.1506, 0.545], ["H", "2i", 0.1629, 0.4024, 0.3697], ["H", "2i", 0.237, 0.7243, 0.8638], ["H", "2i", 0.3234, 0.2611, 0.3929], ["H", "2i", 0.4151, 0.5675, 0.224], ["H", "2i", 0.476, 0.7822, 0.1766], ["H", "2i", 0.4521, 0.315, 0.0428], ["O", "2i", 0.0195, 0.114, 0.3087], ["O", "2i", 0.0968, 0.8034, 0.1513], ["O", "2i", 0.1311, 0.2483, 0.1644], ["O", "2i", 0.2336, 0.3816, 0.9181], ["Br", "2i", 0.247, 0.4958, 0.6231], ["Br", "2i", 0.4131, 0.8353, 0.3799]], "relaxed_in": "r²SCAN+rVV10", "starting_structure": "a measured one from the Crystallography Open Database"}, "ground_state": {"method": "r²SCAN+rVV10", "program": "dft", "energy_above_hull_meV_per_atom": 264, "magnetic_order": "none"}, "notes_on_the_results": {"notes": ["Electrons, whose edge lies at the zone-boundary point k = (0, 0.5, −0.5): 1.49 mₑ at 15° from [1−10], 8.79 at 9° from [110] and 330 normal to the ab plane, with a harmonic mean of 3.82. Their density-of-states mass, with all bands and valleys, is 4.95 mₑ. At the edge's own wavevector, the next band lies 2.41 eV higher. Among the states within 0.1 eV of the edge, that vertical distance falls to about 2.33 eV.", "Holes, whose edge lies at the zone-boundary point k = (0, 0.5, −0.5): 1.33 mₑ at 19° from a, 8.71 at 13° from [110] and 390 normal to the ab plane, with a harmonic mean of 3.45. Their density-of-states mass, with all bands and valleys, is 4.63 mₑ. At the edge's own wavevector, the next band lies 0.86 eV lower. Among the states within 0.1 eV of the edge, that vertical distance falls to about 0.74 eV.", "The remaining notes are on the crystal's structure and ground state.", "Its volume ends 5% smaller than in the measured structure from which it began. The calculation leaves out thermal and zero-point expansion.", "In our tests on crystals of molecules, so narrow a gap in r²SCAN+rVV10 was typically 25 to 40% narrower than HSE06's, which may itself be too narrow."], "on_the_method": {"known_error": "We have no test on crystals of molecules or on bands as narrow as its electrons' and holes', whose masses depend strongly on the functional, and whose real carriers often hop as small polarons."}}, "run_times": {"this_property": ["r²SCAN+rVV10 single point with band energies, 5 runs (52 atoms, 18 k-points): from 20 s (bands at 224 k-points) to 2.0 min (bands at 320 k-points) on 16 vCPUs, summing to 4.1 min.", "BoltzTraP2, band interpolation and Boltzmann transport (52 atoms, 2 bands, 460 irreducible k-points): 3 s on 4 vCPUs (AMD EPYC).", "Together these used 65 vCPU-minutes."]}}